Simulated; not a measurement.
{"material": "amorphous SiO₂/largely crystalline HfO₂ with an oxide layer of 75% Tc and 25% B", "family": "dipole layers between amorphous silica and largely crystalline hafnia", "design": {"dopant": "B", "codopant": "Tc", "share": 75}, "added_cations_1e14_per_cm2": {"B": 1.81, "Tc": 5.44}, "method": "Learned potentials made this structure. NEP89 quenched the two films, and PET-MAD relaxed them, and then, with every mass set to 25 u, melted the middle of the stack at 5000 K, held it at 3200 K for 4.5 ps, cooled it to 1400 K in 9 ps and then to 100 K, and relaxed it. r²SCAN at 500 eV (PAW, Γ point, dipole correction) then relaxed it for up to 12 steps, towards 0.12 eV/Å. Atoms tagged 0 stayed where the potentials put them, and those tagged 2 moved as one body. The undoped stacks' and crystalline oxides' values were calculated beforehand in the DFT code, with the same PAW files. A threshold shift is the vacuum step of a blank, which is the same stack with a layer of HfO₂, less this stack's. In trials with Tc alone, no chain of bonds joined the silica to the hafnia in 8 of 11 cells. The shift of such a cell is that of two separate faces with the oxide between them, and not of a bonded gate stack.", "check_against_measurements": "This method missed its check: for six elements, differences between mean shifts were 0.32 V off, where 0.25 was allowed and predicting no change gives 0.44. That supports a large change's direction, and not its size. The other quantities are unchecked. No measured shift was compared for B. No measured shift was compared for Tc.", "limits": "There is no silicon channel, gate metal or fixed charge, and the layer was put at the interface by hand. The potentials have no explicit long-range electrostatics. PET-MAD's energies favour large dipoles more than r²SCAN's do, so it probably exaggerates differences between layers. The slab's free faces can set its gap. The melt's height is fixed by an assumed volume for each oxide, which the added thickness mostly repeats.", "note": "This is one small glass. Its step scatters from glass to glass by 0.6 to 1.2 V, depending on the layer, so only the mean of many is a prediction. A state's shares are as the DFT code divides it among the atoms, and another division would give other shares.", "zero_of_the_shifts": "The blank only adds HfO₂ to HfO₂, which should shift nothing, yet its vacuum step lies 0.26 ± 0.05 V from that of the stack with no layer, for an unknown cause. So the zero of these shifts is unsure by about that much, and those from the blank were mostly more negative than the measured ones.", "r2SCAN": {"vacuum_step_hafnia_less_silica_eV": -1.984, "slab_gap_eV": 1.648, "highest_filled_state_shares": {"O": 0.95, "Si": 0.0, "Hf": 0.05, "Tc": 0.0, "B": 0.0}, "lowest_empty_state_shares": {"O": 0.48, "Si": 0.0, "Hf": 0.03, "Tc": 0.49, "B": 0.0}, "threshold_shift_V": 0.126, "largest_force_left_eV_per_angstrom": 0.069, "dopants": {"B": {"effective_coordination_number": 2.98, "oxygen_bond_angstrom": 1.375, "share_of_its_oxygens_on_Si": 0.0, "share_of_its_oxygens_on_Hf": 0.6}, "Tc": {"effective_coordination_number": 3.98, "oxygen_bond_angstrom": 1.721, "share_of_its_oxygens_on_Si": 0.0, "share_of_its_oxygens_on_Hf": 0.46}}, "Si_O_Si_bridges": 48, "oxygens_on_one_Si": 0, "O_O_bonds": 0}, "structure_from_the_learned_potentials": {"cell_angstrom": [10.5, 10.5, 32.0], "elements": "O O Si O Si O O O O O Si Si O O O O O O O Si O O Si O O O O O Si O O O O Si O Si O Si O O Si O O O Si O O O Si O Si Si Si Si Si O O O O O O O O O Si Si Si Si O Si O Si Hf O O O Hf Hf O O O O O O Hf Hf O O O O O O O O O O O O O O O Hf Hf O O Hf Hf O O Hf Hf O O O Hf O O Hf Hf Hf O Hf O O O O O Hf O O Hf Hf O Hf O O O O Hf Hf O O Hf Hf O O O Tc B O O O Tc O O Tc O O Tc Tc O O O O O O O O O Tc O O O O O B", "tags": "00010011011110000011101100110101000001010110010010111111110011111000000011221221212122212111122122222211211112222122112211212112221121111212111211111111111111111111111111111111", "positions_angstrom": [[3.497, 2.172, 6.509], [4.709, 10.22, 8.836], [0.591, 2.062, 8.871], [7.411, 2.556, 9.64], [2.102, 1.363, 6.519], [1.678, 7.81, 5.411], [0.669, 2.05, 10.477], [3.749, 3.75, 12.41], [9.574, 1.588, 8.527], [8.592, 0.414, 10.703], [7.04, 4.09, 9.999], [9.686, 5.144, 11.53], [5.878, 4.284, 11.108], [1.025, 2.388, 5.854], [9.637, 4.157, 6.602], [4.038, 8.484, 6.063], [7.383, 0.137, 8.478], [5.687, 0.768, 6.669], [5.004, 7.895, 10.806], [4.549, 4.978, 11.733], [10.478, 5.93, 10.335], [10.448, 8.305, 9.144], [4.648, 1.022, 9.841], [8.347, 4.643, 10.763], [1.365, 6.654, 7.792], [8.922, 6.267, 8.222], [8.407, 7.583, 10.502], [2.364, 7.855, 10.058], [2.509, 8.99, 6.169], [9.111, 9.141, 12.569], [2.26, 10.498, 5.644], [3.417, 1.557, 10.755], [4.19, 7.248, 8.44], [8.236, 1.189, 9.346], [9.948, 6.637, 5.876], [6.011, 10.142, 7.81], [7.526, 5.428, 6.182], [3.826, 7.154, 9.984], [5.747, 3.474, 6.584], [1.745, 8.908, 16.972], [4.978, 2.168, 7.123], [9.343, 6.342, 12.605], [10.442, 3.88, 12.202], [4.911, 2.234, 8.766], [9.001, 5.64, 6.731], [7.021, 7.539, 12.685], [5.216, 6.1, 6.544], [1.629, 1.094, 8.068], [0.423, 2.313, 12.062], [0.963, 3.523, 8.231], [5.462, 7.728, 12.359], [9.546, 7.005, 9.508], [5.653, 0.242, 12.567], [3.398, 2.16, 12.293], [8.519, 7.682, 12.131], [3.703, 5.625, 10.504], [4.814, 6.255, 12.762], [1.856, 2.051, 12.791], [6.573, 4.87, 8.637], [2.074, 9.091, 7.722], [5.135, 9.226, 12.955], [5.741, 0.58, 10.966], [9.824, 1.298, 12.731], [4.517, 1.289, 13.128], [8.684, 0.204, 12.296], [6.244, 4.941, 7.03], [4.938, 7.596, 7.072], [1.471, 7.997, 8.717], [6.199, 8.6, 7.344], [1.042, 6.544, 6.193], [1.518, 5.007, 5.909], [0.704, 3.779, 6.628], [1.078, 0.877, 20.872], [10.208, 7.659, 20.555], [6.354, 6.467, 24.774], [9.854, 3.944, 24.584], [5.425, 8.974, 18.416], [8.104, 5.352, 25.066], [8.1, 9.231, 26.52], [2.816, 10.252, 21.082], [6.354, 3.943, 24.582], [7.88, 2.733, 22.463], [2.854, 6.466, 24.775], [10.175, 2.125, 21.679], [4.603, 5.353, 25.066], [1.102, 0.104, 25.052], [8.107, 6.792, 26.586], [7.867, 7.831, 22.049], [9.853, 1.224, 24.766], [3.05, 5.168, 20.97], [8.538, 1.604, 19.242], [9.416, 10.041, 17.522], [2.578, 7.634, 20.814], [4.601, 9.232, 26.524], [4.604, 6.791, 26.589], [1.178, 4.824, 22.866], [6.351, 9.195, 24.57], [4.602, 3.978, 26.535], [9.854, 6.47, 24.764], [4.602, 1.536, 26.58], [9.854, 9.198, 24.568], [6.354, 7.942, 26.156], [6.416, 4.238, 22.442], [4.603, 10.469, 22.901], [2.854, 9.193, 24.57], [9.845, 8.88, 22.375], [9.695, 3.914, 22.467], [2.519, 2.142, 21.673], [0.074, 3.801, 17.184], [1.103, 5.352, 25.065], [9.854, 7.94, 26.151], [1.104, 3.978, 26.537], [1.103, 1.536, 26.582], [5.098, 5.244, 18.968], [2.854, 7.941, 26.157], [2.853, 1.219, 24.764], [0.961, 7.634, 22.719], [4.41, 6.835, 20.55], [9.854, 2.686, 26.164], [6.353, 2.685, 26.162], [1.554, 0.003, 18.957], [3.121, 3.88, 22.484], [8.102, 3.978, 26.538], [6.36, 6.052, 21.29], [2.852, 3.942, 24.581], [6.332, 3.147, 17.541], [5.869, 8.534, 20.349], [4.602, 0.103, 25.05], [1.099, 6.791, 26.586], [6.353, 1.219, 24.768], [8.296, 1.158, 21.323], [4.338, 1.105, 21.147], [8.103, 1.536, 26.584], [2.703, 8.827, 22.473], [0.982, 10.254, 22.815], [6.351, 0.485, 21.045], [1.174, 2.59, 19.419], [1.102, 9.231, 26.522], [1.149, 6.15, 21.161], [8.103, 0.106, 25.051], [6.934, 7.907, 17.371], [10.0, 5.008, 20.926], [6.198, 9.23, 22.301], [2.853, 2.685, 26.16], [7.221, 0.444, 13.024], [1.89, 8.07, 14.215], [4.172, 9.514, 16.826], [2.122, 7.52, 15.788], [7.445, 6.885, 21.118], [3.681, 6.912, 15.908], [6.835, 3.58, 20.272], [4.65, 5.136, 23.036], [8.392, 7.026, 16.974], [8.125, 10.27, 22.875], [4.405, 2.531, 19.484], [2.789, 10.34, 17.675], [4.193, 7.537, 18.712], [4.917, 2.794, 22.159], [8.315, 0.807, 17.676], [5.657, 3.63, 18.999], [1.234, 5.529, 19.057], [2.578, 1.228, 16.789], [8.02, 5.405, 16.865], [8.15, 5.178, 23.008], [1.033, 6.267, 16.1], [8.536, 1.836, 16.38], [6.719, 0.104, 17.684], [8.958, 7.549, 15.497], [4.566, 7.926, 22.414], [1.317, 3.944, 18.305], [8.068, 6.824, 19.88], [9.78, 10.236, 20.861], [2.799, 3.862, 17.504], [9.67, 7.309, 18.258], [4.147, 0.059, 18.999], [9.33, 7.259, 19.622]]}, "structure_after_r2SCAN": {"cell_angstrom": [10.5, 10.5, 32.0], "elements": "O O Si O Si O O O O O Si Si O O O O O O O Si O O Si O O O O O Si O O O O Si O Si O Si O O Si O O O Si O O O Si O Si Si Si Si Si O O O O O O O O O Si Si Si Si O Si O Si Hf O O O Hf Hf O O O O O O Hf Hf O O O O O O O O O O O O O O O Hf Hf O O Hf Hf O O Hf Hf O O O Hf O O Hf Hf Hf O Hf O O O O O Hf O O Hf Hf O Hf O O O O Hf Hf O O Hf Hf O O O Tc B O O O Tc O O Tc O O Tc Tc O O O O O O O O O Tc O O O O O B", "tags": "00010011011110000011101100110101000001010110010010111111110011111000000011221221212122212111122122222211211112222122112211212112221121111212111211111111111111111111111111111111", "positions_angstrom": [[3.497, 2.172, 6.509], [4.709, 10.22, 8.836], [0.591, 2.062, 8.871], [7.41, 2.552, 9.648], [2.102, 1.363, 6.519], [1.678, 7.81, 5.411], [0.668, 2.05, 10.479], [3.74, 3.744, 12.398], [9.574, 1.588, 8.527], [8.588, 0.412, 10.699], [7.036, 4.086, 9.996], [9.677, 5.143, 11.527], [5.865, 4.263, 11.097], [1.025, 2.388, 5.854], [9.637, 4.157, 6.602], [4.038, 8.484, 6.063], [7.383, 0.137, 8.478], [5.687, 0.768, 6.669], [5.004, 7.885, 10.806], [4.546, 4.968, 11.72], [10.469, 5.929, 10.336], [10.448, 8.305, 9.144], [4.646, 1.021, 9.835], [8.333, 4.649, 10.77], [1.365, 6.654, 7.792], [8.922, 6.267, 8.222], [8.398, 7.579, 10.494], [2.363, 7.853, 10.059], [2.509, 8.99, 6.169], [9.114, 9.146, 12.545], [2.26, 10.498, 5.644], [3.415, 1.554, 10.751], [4.19, 7.248, 8.44], [8.236, 1.189, 9.346], [9.948, 6.637, 5.876], [6.011, 10.142, 7.81], [7.526, 5.428, 6.182], [3.822, 7.152, 9.979], [5.747, 3.474, 6.584], [1.97, 9.464, 16.276], [4.978, 2.168, 7.123], [9.334, 6.345, 12.602], [10.435, 3.876, 12.198], [4.911, 2.234, 8.766], [9.001, 5.64, 6.731], [7.022, 7.556, 12.683], [5.216, 6.1, 6.544], [1.629, 1.094, 8.068], [0.418, 2.312, 12.061], [0.963, 3.523, 8.231], [5.46, 7.722, 12.356], [9.545, 7.006, 9.503], [5.647, 0.238, 12.557], [3.392, 2.156, 12.285], [8.518, 7.686, 12.117], [3.699, 5.623, 10.499], [4.83, 6.238, 12.749], [1.85, 2.039, 12.792], [6.573, 4.87, 8.637], [2.074, 9.091, 7.722], [5.125, 9.225, 12.948], [5.734, 0.575, 10.963], [9.818, 1.296, 12.733], [4.509, 1.284, 13.126], [8.681, 0.205, 12.284], [6.244, 4.941, 7.03], [4.938, 7.596, 7.072], [1.471, 7.997, 8.717], [6.199, 8.6, 7.344], [1.042, 6.544, 6.193], [1.518, 5.007, 5.909], [0.704, 3.779, 6.628], [1.339, 1.141, 20.454], [10.456, 7.899, 20.176], [6.612, 6.68, 24.378], [10.112, 4.157, 24.188], [5.676, 9.247, 18.04], [8.362, 5.565, 24.67], [8.358, 9.444, 26.124], [3.057, 10.503, 20.658], [6.612, 4.156, 24.186], [8.128, 2.977, 22.026], [3.112, 6.679, 24.38], [10.43, 2.367, 21.272], [4.861, 5.566, 24.67], [1.36, 0.317, 24.656], [8.365, 7.005, 26.19], [8.118, 8.069, 21.652], [10.111, 1.436, 24.37], [3.303, 5.412, 20.574], [8.766, 1.848, 18.848], [9.611, 10.261, 17.16], [2.833, 7.887, 20.425], [4.859, 9.445, 26.128], [4.862, 7.004, 26.193], [1.437, 5.06, 22.474], [6.609, 9.408, 24.174], [4.86, 4.191, 26.139], [10.112, 6.682, 24.368], [4.859, 1.749, 26.185], [10.112, 9.411, 24.172], [6.612, 8.154, 25.761], [6.666, 4.484, 22.043], [4.843, 10.702, 22.49], [3.112, 9.406, 24.174], [10.111, 9.123, 21.979], [9.953, 4.151, 22.067], [2.782, 2.383, 21.271], [0.383, 4.104, 16.746], [1.36, 5.565, 24.669], [10.112, 8.153, 25.755], [1.362, 4.191, 26.141], [1.361, 1.748, 26.187], [5.33, 5.541, 18.569], [3.112, 8.154, 25.761], [3.11, 1.432, 24.369], [1.225, 7.88, 22.34], [4.652, 7.09, 20.135], [10.111, 2.898, 25.768], [6.611, 2.898, 25.766], [1.84, 0.301, 18.495], [3.378, 4.119, 22.085], [8.36, 4.191, 26.142], [6.599, 6.304, 20.905], [3.11, 4.155, 24.185], [6.584, 3.477, 17.112], [6.149, 8.771, 19.942], [4.86, 0.316, 24.654], [1.356, 7.004, 26.19], [6.611, 1.432, 24.372], [8.562, 1.386, 20.931], [4.602, 1.35, 20.738], [8.361, 1.749, 26.189], [2.962, 9.088, 22.07], [1.243, 10.499, 22.417], [6.614, 0.715, 20.654], [1.447, 2.893, 19.011], [1.36, 9.444, 26.127], [1.409, 6.397, 20.787], [8.361, 0.319, 24.655], [7.207, 8.18, 17.0], [10.262, 5.257, 20.537], [6.456, 9.466, 21.904], [3.111, 2.898, 25.764], [7.216, 0.436, 13.016], [1.784, 8.386, 13.619], [4.453, 9.826, 16.421], [2.207, 7.987, 15.195], [7.696, 7.118, 20.726], [3.811, 7.49, 15.219], [7.082, 3.888, 19.842], [4.904, 5.365, 22.64], [8.677, 7.35, 16.562], [8.393, 10.503, 22.478], [4.67, 2.822, 19.077], [3.109, 10.69, 17.254], [4.413, 7.844, 18.305], [5.176, 3.044, 21.727], [8.549, 1.062, 17.276], [5.904, 3.93, 18.576], [1.479, 5.81, 18.674], [3.005, 1.636, 16.455], [8.326, 5.743, 16.325], [8.403, 5.408, 22.608], [1.227, 6.728, 15.75], [8.832, 2.096, 15.998], [6.934, 0.415, 17.253], [9.246, 7.982, 15.135], [4.824, 8.179, 22.002], [1.597, 4.246, 17.894], [8.326, 7.032, 19.495], [10.058, 10.478, 20.456], [3.093, 4.207, 17.121], [9.919, 7.558, 17.88], [4.439, 0.347, 18.629], [9.583, 7.483, 19.247]]}, "run_times": ["melt and quench of 2 cells with the learned potential PET-MAD, 64 runs (176 atoms): 3,810 to 7,221 s each on 4 vCPUs (AMD EPYC).", "r²SCAN relaxation, 127 runs (176 atoms): 197 to 989 s each on 16 vCPUs (AMD EPYC, Intel Xeon).", "HSE06 single point, 3 runs (176 atoms): 1,290 to 1,454 s each on 16 vCPUs (AMD EPYC, Intel Xeon)."]}